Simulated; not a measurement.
{"formula": "Na3Pd3In2", "space_group": "P-62m", "property": "electric field gradients and quadrupole couplings", "method": {"name": "r²SCAN", "program": "our DFT code", "known_error": "In our tests on 74 crystals, 83 quadrupole couplings of various elements lay typically 10% from the measured ones, and within 25% four times in five, though small ones can be far off."}, "notes": ["The gradients are for atoms at rest. Vzz is the tensor's principal value of largest size. A coupling is the size of eQVzz/h, for the isotope's tabulated quadrupole moment Q (Stone, IAEA, INDC(NDS)-0833, 2021).", "Spin–orbit coupling is left out, which can move the gradients at and beside In. In our tests it moved some heavy elements' by next to nothing, and Bi's in Bi₂Se₃ by over half.", "The gradient at Pd is what is left of large parts that cancel. In our repeats of gradients over 0.3 × 10²¹ V/m² that passed our other checks, our DFT code's and VASP's sizes differed by over a quarter at 3 of 36 sites of Pd and 12 of 55 of Pt."], "caution": "Some of these results are doubtful; see the notes after them.", "structure": {"cell": {"a": 7.846, "c": 2.964}, "sites": [["Na", "3f", 0.2397, 0, 0], ["Pd", "3g", 0.5909, 0, 0.5], ["In", "2c", "1/3", "2/3", 0]], "relaxed_in": "r²SCAN", "starting_structure": "a calculated one from the Alexandria database"}, "values": {"sites": {"Na": {"Vzz_1e21_V_per_m2": -1.37, "asymmetry": 0.78, "isotope": "23Na", "quadrupole_coupling_size_MHz": 3.44, "highest_NQR_line_MHz": 1.88}, "Pd": {"Vzz_1e21_V_per_m2": -8.17, "asymmetry": 0.24, "isotope": "105Pd", "quadrupole_coupling_size_MHz": 130, "highest_NQR_line_MHz": 38.7}, "In": {"Vzz_1e21_V_per_m2": 4.36, "asymmetry": 0.0, "Vzz_axis": "along c (towards a neighbouring In)", "isotope": "115In", "quadrupole_coupling_size_MHz": 81.3, "highest_NQR_line_MHz": 13.6}}}, "ground_state": {"method": "r²SCAN", "program": "our DFT code", "energy_above_hull_meV_per_atom": 28, "magnetic_order": "none"}, "notes_on_the_results": {"notes": ["By Löwdin's projections, In's p orbital along the axis of Vzz holds 0.70 electrons, and the two across it 0.82 each on average. These counts move charge from anions to cations, so they compare only between sites with like neighbours, and to about 0.03 electron. In our tests an imbalance of under 0.2 electron followed the gradient poorly.", "At Na and Pd, a coarser mesh of k-points may change the gradient by up to a quarter, or by 0.04 × 10²¹ V/m² where it is small."]}, "run_times": {"this_property": ["Our DFT code, r²SCAN single point with electric field gradients (8 atoms, 3,267 k-points): 23 s on 16 vCPUs (Intel Xeon).", "Our DFT code, r²SCAN single point with electric field gradients (8 atoms, 1,344 k-points): 47 s on 4 vCPUs (Intel Xeon).", "Our DFT code, r²SCAN single point (8 atoms, 833 k-points): 36 s on 4 vCPUs (Intel Xeon).", "Together these used 12 vCPU-minutes."]}}